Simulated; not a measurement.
{"material": "ZrCr₂ on N-terminated diamond(001)", "family": "contacts to diamond", "design": {"semiconductor": "diamond", "face": "(001)", "contact": "ZrCr2", "termination": "N"}, "name": "ZrCr₂ on N-terminated diamond(001)", "semiconductor": "diamond", "semiconductor_face": "(001)", "contact": "ZrCr2", "contact_structure": "relaxed from COD 1524738", "contact_space_group": "Fd-3m", "spin": "none, so any magnetic order is left out", "terminating_element": "N", "segregated_element": null, "method": "Periodic cells of alternating semiconductor and contact, each with two interfaces and its own orientation of the contact, which takes the strain. The learned potential PET-MAD chose each cell's endings and arrangement. Our DFT code then relaxed all but the semiconductor's middle in r²SCAN (PAW, 480 eV). A barrier joins r²SCAN's Fermi level to the bulk's HSE06 band edges through the electrostatic potential in that middle, with spin–orbit coupling in the valence edge. It and the interface energy are means of the cell's two interfaces. The interface energy is against the bulk semiconductor and the strained contact, whose strain energy is the learned potential's, at the chemical potentials given, which are in the middle of any range that is left free, and against the pure element for any added atoms. That with no reservoir has each cell at the potentials that favour it least, of those that the two crystals allow. A relaxation has settled once its forces are under 0.12 eV/Å and the next step promises under 0.03 eV, or once they are under 0.35 eV/Å and two steps have gained under 0.03 eV.", "check_against_measurements": {"summary": "This method failed its comparison with measurements on such contacts. Against published hole barriers of 38 contacts on bare or terminated diamond, it was 0.62 eV off (root mean square), and 0.31 eV too high on average. The difference between two contacts or terminations was 0.66 eV off, which ties with the 0.67 eV of predicting none. Compounds and interface energies are unchecked. That comparison came before terminated faces were made to keep their order, and a rerun of most of those cases was no better. The calculated gap is 5.30 eV, against a measured 5.47 (as quoted by Baumann and Nemanich, Journal of Applied Physics 83, 2072, 1998). So these values are this method's, and aren't known to be a real contact's.", "properties": {}}, "notes": ["with one cell, the barrier is that of the arrangement found, and another search could give a different one", "every interface is clean and at 0 K; the search lets the outer 3 to 4 Å of each crystal mix, which for a reactive metal can take up most or all of the contact, as that may be only 11 Å thick", "the search is short and can miss the lowest arrangement, and the barriers have no image lowering or band bending", "the k-mesh is shifted to leave out the zone's centre, so states at a band's very edge aren't sampled; a negative barrier means that the Fermi level lies in the band, and its size is rough", "VASP supplied the band edges' small steps from the k-mesh to the true extrema, and the spin–orbit shift", "each face has one terminating atom for each of its outer atoms, and the search favoured arrangements that keep that layer on it under the contact"], "electron_barrier_eV": 2.9, "hole_barrier_eV": 2.4, "hse06_band_gap_eV": 5.3, "interface_energy_J_per_m2": 1.79, "interface_energy_with_no_reservoir_J_per_m2": 1.79, "values_are": "means over the cells", "cells_without_a_result": 0, "barrier_standard_error_eV": 0.17, "barrier_standard_error_is": "from the 0.17 eV by which such a contact's cells usually scatter", "chemical_potentials_against_the_elements_eV": {"C": 0.0, "Zr": 0.0, "Cr": 0.0}, "cells": [{"contact_face": "(100)", "contact_strains_percent": [0.2, 0.2], "area_angstrom2": 25.4, "formula": "C76Cr16N8Zr9", "electron_barrier_eV": 2.9, "hole_barrier_eV": 2.4, "interface_energy_J_per_m2": 1.79, "k_mesh": [6, 6, 1], "largest_force_eV_per_angstrom": 0.266, "relaxation_settled": true, "thickest_mixed_layer_angstrom": 0.0, "contact_atoms": 25, "contact_atoms_over_3.6_angstrom_from_the_semiconductors": 19, "structure_from_the_learned_potential": {"lattice_angstrom": [[5.035, 0.0, 0.0], [0.0, 5.035, 0.0], [-0.006, -0.004, 34.039]], "species": ["Cr", "Cr", "Zr", "Cr", "Cr", "Zr", "N", "N", "N", "N", "C", "C", "C", "C", "C", "C", "C", "C", "C", "C", "C", "C", "C", "C", "C", "C", "C", "C", "C", "C", "C", "C", "C", "C", "C", "C", "C", "C", "C", "C", "C", "C", "C", "C", "C", "C", "C", "C", "C", "C", "C", "C", "C", "C", "C", "C", "C", "C", "C", "C", "C", "C", "C", "C", "C", "C", "C", "C", "C", "C", "C", "C", "C", "C", "C", "C", "C", "C", "C", "C", "C", "C", "C", "C", "C", "C", "N", "N", "N", "N", "Zr", "Cr", "Cr", "Zr", "Cr", "Cr", "Zr", "Cr", "Cr", "Zr", "Cr", "Cr", "Zr", "Cr", "Cr", "Zr", "Cr", "Cr", "Zr"], "cartesian_positions_angstrom": [[1.269, 0.007, -12.577], [3.774, 0.008, -12.573], [5.044, 2.524, -11.847], [2.523, 3.632, -10.519], [2.523, 1.42, -10.521], [5.046, 0.003, -10.088], [1.3, 3.774, -8.858], [3.747, 3.778, -8.862], [3.748, 1.268, -8.864], [1.303, 1.265, -8.857], [3.781, 2.521, -8.034], [1.257, 2.519, -8.033], [1.294, 0.001, -7.985], [3.75, 0.006, -7.99], [5.038, 2.522, -7.128], [2.519, 2.517, -7.118], [5.038, 0.002, -7.104], [2.522, 0.001, -7.093], [5.039, 1.265, -6.234], [5.037, 3.772, -6.228], [2.517, 1.269, -6.227], [2.518, 3.768, -6.222], [3.778, 1.261, -5.342], [1.26, 3.768, -5.338], [3.778, 3.773, -5.332], [1.26, 1.263, -5.344], [3.781, 2.513, -4.444], [3.777, 0.003, -4.443], [1.26, -0.001, -4.452], [1.254, 2.514, -4.447], [2.518, 2.518, -3.561], [2.518, 0.0, -3.561], [0.0, 2.518, -3.561], [0.0, 0.0, -3.561], [2.518, 3.777, -2.67], [2.518, 1.259, -2.67], [0.0, 3.777, -2.67], [0.0, 1.259, -2.67], [3.777, 1.259, -1.78], [3.777, 3.777, -1.78], [1.259, 1.259, -1.78], [1.259, 3.777, -1.78], [3.777, 2.518, -0.89], [3.777, 5.036, -0.89], [1.259, 2.518, -0.89], [1.259, 5.036, -0.89], [0.0, 0.0, 0.0], [0.0, 2.518, 0.0], [2.518, 0.0, 0.0], [2.518, 2.518, 0.0], [0.0, 1.259, 0.89], [0.0, 3.777, 0.89], [2.518, 1.259, 0.89], [2.518, 3.777, 0.89], [1.259, 3.777, 1.78], [1.259, 1.259, 1.78], [3.777, 3.777, 1.78], [3.777, 1.259, 1.78], [1.259, 0.0, 2.67], [1.259, 2.518, 2.67], [3.777, 0.0, 2.67], [3.777, 2.518, 2.67], [2.518, 2.518, 3.561], [2.518, 0.0, 3.561], [5.036, 2.518, 3.561], [5.036, 0.0, 3.561], [2.518, 3.778, 4.45], [2.521, 1.256, 4.446], [0.006, 1.259, 4.454], [-0.003, 3.774, 4.449], [1.269, 1.261, 5.337], [1.258, 3.776, 5.336], [3.776, 3.788, 5.334], [3.775, 1.266, 5.33], [1.266, 2.519, 6.227], [1.261, -0.0, 6.228], [3.77, 2.527, 6.217], [3.776, 0.008, 6.228], [-0.001, 2.528, 7.091], [0.002, 0.002, 7.096], [2.52, 2.524, 7.122], [2.516, 0.008, 7.126], [0.002, 3.755, 7.985], [0.0, 1.29, 7.976], [2.519, 3.789, 8.03], [2.514, 1.26, 8.034], [1.268, 3.754, 8.857], [3.774, 1.304, 8.855], [1.256, 1.304, 8.857], [3.771, 3.75, 8.857], [0.002, 5.039, 10.083], [3.624, 2.522, 10.521], [1.406, 2.523, 10.527], [2.522, 5.044, 11.846], [0.001, 1.275, 12.571], [0.0, 3.775, 12.572], [2.52, 2.523, 13.436], [1.27, 5.041, 14.361], [3.773, 5.042, 14.361], [0.003, 2.525, 15.223], [2.519, 1.267, 16.125], [2.519, 3.78, 16.129], [0.001, 5.043, 17.018], [3.772, 2.524, 17.911], [1.261, 2.526, 17.915], [2.517, 5.043, 18.811], [-0.002, 3.775, 19.676], [-0.002, 1.274, 19.675], [2.518, 2.523, 20.599]]}, "structure_relaxed_in_r2scan": {"lattice_angstrom": [[5.035, 0.0, 0.0], [0.0, 5.035, 0.0], [-0.006, -0.001, 33.899]], "species": ["Cr", "Cr", "Zr", "Cr", "Cr", "Zr", "N", "N", "N", "N", "C", "C", "C", "C", "C", "C", "C", "C", "C", "C", "C", "C", "C", "C", "C", "C", "C", "C", "C", "C", "C", "C", "C", "C", "C", "C", "C", "C", "C", "C", "C", "C", "C", "C", "C", "C", "C", "C", "C", "C", "C", "C", "C", "C", "C", "C", "C", "C", "C", "C", "C", "C", "C", "C", "C", "C", "C", "C", "C", "C", "C", "C", "C", "C", "C", "C", "C", "C", "C", "C", "C", "C", "C", "C", "C", "C", "N", "N", "N", "N", "Zr", "Cr", "Cr", "Zr", "Cr", "Cr", "Zr", "Cr", "Cr", "Zr", "Cr", "Cr", "Zr", "Cr", "Cr", "Zr", "Cr", "Cr", "Zr"], "cartesian_positions_angstrom": [[1.305, 0.004, -12.514], [3.739, 0.004, -12.514], [5.04, 2.522, -11.818], [2.522, 3.487, -10.515], [2.522, 1.556, -10.515], [5.04, 0.004, -10.08], [1.293, 3.773, -8.866], [3.753, 3.769, -8.866], [3.753, 1.272, -8.864], [1.291, 1.272, -8.864], [3.787, 2.521, -8.033], [1.261, 2.524, -8.036], [1.301, 0.004, -7.989], [3.744, 0.002, -7.993], [5.043, 2.519, -7.13], [2.522, 2.52, -7.126], [5.038, 0.002, -7.12], [2.525, 0.003, -7.098], [5.038, 1.261, -6.235], [5.04, 3.778, -6.236], [2.521, 1.266, -6.226], [2.519, 3.775, -6.226], [3.781, 1.26, -5.341], [1.26, 3.777, -5.339], [3.782, 3.778, -5.341], [1.261, 1.262, -5.34], [3.778, 2.519, -4.449], [3.778, 0.002, -4.446], [1.257, 0.002, -4.448], [1.257, 2.519, -4.448], [2.518, 2.518, -3.561], [2.518, 0.0, -3.561], [0.0, 2.518, -3.561], [0.0, 0.0, -3.561], [2.518, 3.777, -2.67], [2.518, 1.259, -2.67], [0.0, 3.777, -2.67], [0.0, 1.259, -2.67], [3.777, 1.259, -1.78], [3.777, 3.777, -1.78], [1.259, 1.259, -1.78], [1.259, 3.777, -1.78], [3.777, 2.518, -0.89], [3.777, 5.036, -0.89], [1.259, 2.518, -0.89], [1.259, 5.036, -0.89], [0.0, 0.0, 0.0], [0.0, 2.518, 0.0], [2.518, 0.0, 0.0], [2.518, 2.518, 0.0], [0.0, 1.259, 0.89], [0.0, 3.777, 0.89], [2.518, 1.259, 0.89], [2.518, 3.777, 0.89], [1.259, 3.777, 1.78], [1.259, 1.259, 1.78], [3.777, 3.777, 1.78], [3.777, 1.259, 1.78], [1.259, 0.0, 2.67], [1.259, 2.518, 2.67], [3.777, 0.0, 2.67], [3.777, 2.518, 2.67], [2.518, 2.518, 3.561], [2.518, 0.0, 3.561], [5.036, 2.518, 3.561], [5.036, 0.0, 3.561], [2.512, 3.777, 4.452], [2.513, 1.258, 4.45], [0.0, 1.259, 4.451], [0.002, 3.776, 4.45], [1.259, 1.257, 5.342], [1.258, 3.779, 5.344], [3.773, 3.777, 5.332], [3.772, 1.258, 5.334], [1.263, 2.517, 6.228], [1.258, 0.001, 6.24], [3.77, 2.518, 6.221], [3.771, -0.0, 6.227], [-0.004, 2.522, 7.094], [-0.008, 0.002, 7.117], [2.519, 2.513, 7.124], [2.519, -0.004, 7.13], [-0.001, 3.742, 7.989], [0.002, 1.299, 7.988], [2.516, 3.776, 8.03], [2.518, 1.252, 8.03], [1.268, 3.749, 8.864], [3.767, 1.289, 8.862], [1.27, 1.289, 8.865], [3.766, 3.751, 8.863], [-0.0, 5.037, 10.078], [3.482, 2.52, 10.513], [1.553, 2.52, 10.514], [2.517, 5.038, 11.817], [-0.001, 1.303, 12.512], [-0.001, 3.737, 12.512], [2.517, 2.52, 13.409], [1.262, 5.038, 14.305], [3.772, 5.038, 14.305], [-0.001, 2.52, 15.165], [2.517, 1.267, 16.072], [2.517, 3.774, 16.072], [-0.001, 5.038, 16.949], [3.77, 2.52, 17.826], [1.263, 2.52, 17.826], [2.517, 5.038, 18.733], [-0.001, 3.776, 19.593], [-0.001, 1.265, 19.593], [2.516, 2.52, 20.489]]}}], "run_times": ["structure search with the learned potential PET-MAD (109 atoms): 1,167 s on 16 vCPUs (AMD EPYC).", "r²SCAN relaxation in our DFT code (109 atoms): 465 s on 16 vCPUs (Intel Xeon).", "r²SCAN single point in our DFT code (109 atoms): 444 s on 16 vCPUs (Intel Xeon)."]}